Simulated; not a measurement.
{"formula": "Ir2ZnAl", "space_group": "P4/mmm", "property": "relaxed structure and formation energy", "method": {"name": "r²SCAN", "program": "our DFT code", "known_error": "On alloys and other crystals with few anions or none in our tests, it missed measured formation enthalpies by 0.05 eV per atom and volumes by 1.5% on average. Its competing phases and elements may have used any of our builds. Put on one zero, their energies agreed within 0.13 meV per atom in nine of ten, but about one magnetic run in fifty ended in another state."}, "notes": ["A learned potential took the relaxation's first steps, and DFT finished it. No distortion of lower symmetry was looked for, except any that an order of spins or orbitals brings, so the crystal may be unstable against one.", "The values with spin–orbit coupling rest on a further run, with no atom moved. All the others leave it out. In our tests on six compounds, our DFT code and VASP differed by 0.01 eV per atom on average in the coupling's effect on the formation energy.", "The hull is built from a list of measured and predicted phases of these elements, in the same method. Most of those were relaxed by a learned potential and then loosely by DFT, which in a few left the potential's cell as it was.", "In our tests the cohesive energies of 22 transition metals missed by 0.4 eV per atom on average, and a compound carries its elements' errors in proportion.", "The states at the Fermi level are averaged over about 0.1 eV.", "The formation energy is relative to fcc Ir, hcp Zn and fcc Al."], "structure": {"cell": {"a": 4.236, "c": 2.997}, "sites": [["Ir", "2e", 0, 0.5, 0.5], ["Zn", "1a", 0, 0, 0], ["Al", "1c", 0.5, 0.5, 0]], "relaxed_in": "r²SCAN", "before_relaxation": {"source": "a calculated one from the Open Quantum Materials Database", "space_group": "P4/mmm", "cell": {"a": 4.274, "c": 3.024}, "sites": [["Ir", "2e", 0, 0.5, 0.5], ["Zn", "1a", 0, 0, 0], ["Al", "1c", 0.5, 0.5, 0]]}}, "values": {"formation_energy_eV_per_atom": -0.657, "energy_above_hull_meV_per_atom": 24, "cohesive_energy_eV_per_atom": 5.48, "band_gap_eV": 0.0, "states_at_fermi_level_per_eV_per_atom": 0.22, "unenhanced_sommerfeld_coefficient_mJ_per_K2_per_mol_of_atoms": 0.53, "density_g_per_cm3": 14.72, "volume_Å3_per_atom": 13.45, "magnetic_order": "none", "formation_energy_with_spin_orbit_eV_per_atom": -0.63, "band_gap_with_spin_orbit_eV": 0.0, "states_at_fermi_level_with_spin_orbit_per_eV_per_atom": 0.25, "dimensions_of_bonding": 3, "is_polar": false, "nearest_neighbours_Å": {"Ir–Al": 2.59, "Ir–Zn": 2.59}, "neighbours": {"Ir": "4 Zn at 2.59 Å, 4 Al at 2.59 Å and 6 Ir at 3.00 Å", "Zn": "8 Ir at 2.59 Å, 4 Al at 3.00 Å and 2 Zn at 3.00 Å", "Al": "8 Ir at 2.59 Å, 4 Zn at 3.00 Å and 2 Al at 3.00 Å"}, "lowest_mixture_of_other_formulas": [{"formula": "Ir3ZnAl2", "space_group": "P4/mmm", "share_of_atoms": 0.75, "formation_energy_eV_per_atom": -0.823, "structure_is_from": "Alexandria"}, {"formula": "IrZn", "space_group": "C2/m", "share_of_atoms": 0.25, "formation_energy_eV_per_atom": -0.24, "structure_is_from": "OQMD"}], "energy_above_that_mixture_meV_per_atom": 21}, "notes_on_the_results": {"notes": ["The crystal lies 24 meV per atom above another structure of this formula, one from OQMD in space group P4/mmm too but with its atoms arranged differently. That structure has a formation energy of −0.681 eV per atom and 13.4 Å³ per atom, and is listed with 4 atoms in its primitive cell. On its own mesh of k-points, that structure's gap is zero in r²SCAN.", "No lower state came from starting with parallel spins."]}, "run_times": {"relaxation_and_ground_state": ["The learned potential PET-MAD, first guess at the structure, which DFT may not use (4 atoms): 15 s on 4 vCPUs (AMD EPYC).", "Our DFT code, r²SCAN single point, 4 runs (4 atoms): from 5 s (588 k-points, light settings) to 8 s (588 k-points, spin-polarised, light settings) on 4 vCPUs (Intel Xeon), summing to 27 s.", "Our DFT code, r²SCAN relaxation (4 atoms, 686 k-points, 5 steps): 11 s on 4 vCPUs (Intel Xeon).", "Our DFT code, r²SCAN relaxation (4 atoms, 3,872 k-points, 4 steps): 9 s on 16 vCPUs (Intel Xeon).", "Our DFT code, r²SCAN single point with band energies (4 atoms, 784 k-points, bands at 354 k-points): 7 s on 4 vCPUs (Intel Xeon).", "Our DFT code, r²SCAN single point with density of states (4 atoms, 2,662 k-points): 18 s on 4 vCPUs (Intel Xeon).", "Our DFT code, r²SCAN+SOC single point with density of states (4 atoms, 2,662 k-points): 38 s on 16 vCPUs (Intel Xeon).", "Together these used 18 vCPU-minutes."]}}